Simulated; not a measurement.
{"formula": "PbAl(OH)2F3", "space_group": "P-1", "property": "band gap under pressure", "method": {"name": "r²SCAN+rVV10, from cells of slightly less and more volume with the shape and atoms relaxed, at 0 K", "program": "dft", "known_error": "In our tests of r²SCAN on nine mostly stiff crystals without moments, the gap's dE/d ln V was on average 1.0 eV from the measured one and its dE/dP 7 meV per GPa, though a soft crystal's error per GPa can be many times that."}, "notes": ["Its molecules, chains or layers are only weakly bound to one another, so the modulus, and any slope per GPa, is rough.", "The slopes leave out spin–orbit coupling, which can change them.", "The remaining notes are on the crystal's structure and ground state.", "The gap in r²SCAN+rVV10 is typically 20 to 30% too narrow, by our tests.", "With spin–orbit coupling a gap in r²SCAN+rVV10 is usually too narrow, so it needn't be nearer the real one than the gap without."], "structure": {"cell": {"a": 5.047, "b": 6.154, "c": 6.784, "alpha": 104.53, "beta": 90.45, "gamma": 107.56}, "sites": [["Pb", "2i", 0.2034, 0.3164, 0.1913], ["Al", "2i", 0.1622, 0.1884, 0.6726], ["O", "2i", 0.0975, 0.8573, 0.5501], ["O", "2i", 0.0996, 0.8962, 0.1417], ["H", "2i", 0.2668, 0.8116, 0.5286], ["H", "2i", 0.2735, 0.8576, 0.1434], ["F", "2i", 0.2016, 0.4966, 0.773], ["F", "2i", 0.4233, 0.2002, 0.8625], ["F", "2i", 0.4388, 0.259, 0.5071]], "relaxed_in": "r²SCAN+rVV10", "starting_structure": "a measured one from the Crystallography Open Database"}, "values": {"gap_slope_with_pressure_meV_per_GPa": 37.0, "gap_slope_with_log_volume_eV": -1.98, "least_direct_gap_slope_with_log_volume_eV": -1.04, "hydrostatic_bulk_modulus_GPa": 53.5}, "ground_state": {"method": "r²SCAN+rVV10", "program": "dft", "energy_above_hull_meV_per_atom": 0, "band_gap_eV": 5.02, "band_gap_with_spin_orbit_eV": 4.58, "magnetic_order": "none"}, "notes_on_the_results": {"notes": ["With 2% less and more volume (steps of 0.02 in ln V), and the shape and atoms relaxed, the pressure changes by +1.09 and −1.05 GPa, which is a bulk modulus of 53.5 GPa. Each 1% of volume changes a by 0.06%, b by 0.79% and c by 0.23%, and the angles too.", "The r²SCAN+rVV10 gap changes by +40 meV when squeezed and by −39 meV when stretched, so dE/d ln V is −1.98 eV and dE/dP is 37.0 meV per GPa.", "The least direct gap changes by +18 meV when squeezed and by −24 meV when stretched, so its dE/d ln V is −1.04 eV and its dE/dP is 19.4 meV per GPa."]}, "run_times": {"this_property": ["r²SCAN+rVV10 relaxation in a fixed cell, 11 runs (18 atoms, 216 k-points): from 16 s (1 step) to 39 s (6 steps) on 16 vCPUs (AMD EPYC), summing to 4.9 min.", "r²SCAN+rVV10 single point with band energies, 3 runs (18 atoms, 60 k-points, bands at 85 k-points): 7 to 8 s each on 16 vCPUs (AMD EPYC), summing to 23 s.", "Together these used 84 vCPU-minutes."]}}